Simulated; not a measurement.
{"formula": "Y2MoO3(SeO3)3", "space_group": "P-1", "property": "effective masses", "method": {"name": "r²SCAN without spin–orbit coupling or phonons, as the bare bands' conductivity masses, averaged over each edge's carriers at 300 K", "program": "The DFT code and BoltzTraP2 26.3.1"}, "notes": ["A carrier's mass is the harmonic mean over directions.", "The distance to the next band is the least at one k-point, among the states within 0.1 eV of the edge.", "Coordinates of k are in the reciprocal axes of the conventional cell.", "The remaining notes are on the crystal's structure and ground state.", "In a wide-gap oxide of Ti, V, Nb, Ta, Mo or W, the gap in r²SCAN is typically 0 to 15% below the measured edge of absorption, by our tests."], "caution": "Some of these results are doubtful; see the notes after them.", "values": {"electron_mass_mₑ": 8.9, "electron_masses_by_direction_mₑ": {"at 14° from a": 4.3, "at 15° from b": 14, "at 12° from the normal to the ab plane": 27}, "electron_density_of_states_mass_mₑ": 9.6, "effective_density_of_conduction_states_at_300_K_per_cm3": 7.4e+20, "conduction_bottom_at": "near k = (0.4, −0.23, 0)", "distance_to_the_next_conduction_band_eV": 0.03, "hole_mass_mₑ": 5.8, "hole_masses_by_direction_mₑ": {"at 31° from the normal to the ac plane": 3.9, "at 32° from the normal to the bc plane": 7.2, "at 45° from c": 8.1}, "hole_density_of_states_mass_mₑ": 6.2, "effective_density_of_valence_states_at_300_K_per_cm3": 3.9e+20, "valence_top_at": "zone-boundary point k = (0, 0.5, 0.5)", "distance_to_the_next_valence_band_eV": 0.03}, "structure": {"cell": {"a": 6.513, "b": 7.086, "c": 10.783, "alpha": 84.84, "beta": 73.19, "gamma": 86.46}, "sites": [["Y", "2i", 0.2027, 0.1825, 0.1686], ["Y", "2i", 0.2676, 0.3608, 0.4909], ["Mo", "2i", 0.2782, 0.1077, 0.7946], ["Se", "2i", 0.2026, 0.6604, 0.2167], ["Se", "2i", 0.2123, 0.8599, 0.5064], ["Se", "2i", 0.3424, 0.6368, 0.8578], ["O", "2i", 0.0402, 0.1916, 0.393], ["O", "2i", 0.0593, 0.8723, 0.1959], ["O", "2i", 0.0816, 0.6001, 0.3816], ["O", "2i", 0.1, 0.4996, 0.149], ["O", "2i", 0.1775, 0.8287, 0.8208], ["O", "2i", 0.2133, 0.1665, 0.9549], ["O", "2i", 0.2817, 0.0381, 0.5831], ["O", "2i", 0.3062, 0.3255, 0.7011], ["O", "2i", 0.3585, 0.662, 0.5403], ["O", "2i", 0.4269, 0.3453, 0.2706], ["O", "2i", 0.4499, 0.7282, 0.9617], ["O", "2i", 0.4533, 0.9752, 0.2323]], "relaxed_in": "r²SCAN", "starting_structure": "a measured one from the Crystallography Open Database"}, "ground_state": {"method": "r²SCAN", "program": "dft", "energy_above_hull_meV_per_atom": 0, "magnetic_order": "none"}, "notes_on_the_results": {"on_the_method": {"known_error": "We have no test on bands as narrow as its electrons' and holes', whose masses depend strongly on the functional, and whose real carriers often hop as small polarons."}}, "run_times": {"this_property": ["r²SCAN single point with band energies, 6 runs (36 atoms, 24 k-points): from 9 s (bands at 1 k-point) to 53 s (bands at 320 k-points) on 16 vCPUs (AMD EPYC), summing to 3.3 min.", "BoltzTraP2, band interpolation and Boltzmann transport (36 atoms, 9 bands, 365 irreducible k-points): 5 s on 4 vCPUs (Intel Xeon).", "Together these used 54 vCPU-minutes."]}}